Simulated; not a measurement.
{"series": "Responses to fields and strains: Fluorite oxides with 2 Y on cation sites, 2 Gd on cation sites and 2 anion vacancies, in a cell of 32 formula units, stress-free", "what_changes": "the host", "about": "These values are gathered from the members' own records, and the series may have further members that aren't given here. A pair of members is compared in the methods that have both. The methods disagree on it if two put it in opposite orders, each by more than any stated margin, and it's otherwise too close to tell if one is within that margin. Signs are counted likewise. A percentage is null where the mean size is within the margin. Agreement between methods doesn't show that they're right.", "quantities": [{"quantity": "the polar phase's mean static permittivity", "methods_and_checks": ["DFT, for one domain at 0 K, from structures that the learned potential PET-MAD proposed. Each functional has its own relaxations. Against measurements, the static permittivity of stress-free cells in r²SCAN+rVV10 had errors of −31 to +145% (8 values) in HfO2 and its alloys and −11 to +27% (6 values) in ZrO2 and its alloys."], "members": [{"member": "Hf0.5Zr0.5O2", "r²SCAN+rVV10": 24.0, "r²SCAN": 24.4, "PBEsol": 25.7, "LDA": 24.8, "HSE06": 23.8}, {"member": "HfO2", "r²SCAN+rVV10": 21.7, "r²SCAN": 22.1, "PBEsol": 23.2, "LDA": 22.8, "HSE06": 21.5}, {"member": "ZrO2", "note": "Its own record lists a doubt. Of two searches for the stress-free polar phase, before any neutral vacancy was added, the less distorted cell was kept, which lay 16% of the way to another phase or variant. The other, at 28%, was 18 meV per formula unit lower in r²SCAN+rVV10.", "r²SCAN+rVV10": 26.3, "r²SCAN": 26.5, "PBEsol": 27.3, "LDA": 30.7, "HSE06": 25.4}], "agreement": {"margin": 0.3, "all methods": {"on_each_member's_sign": {"agree": 3, "disagree": 0}, "on_each_pair's_order": {"agree": 3, "disagree": 0}}, "r²SCAN against r²SCAN+rVV10": {"on_each_member's_sign": {"agree": 3, "disagree": 0}, "on_each_pair's_order": {"agree": 3, "disagree": 0}, "mean_difference": 0.333, "mean_absolute_difference_as_percent_of_the_mean_size": 1.4, "mean_absolute_difference_in_changes_between_members_as_percent_of_their_mean_size": 4.3}, "PBEsol against r²SCAN+rVV10": {"on_each_member's_sign": {"agree": 3, "disagree": 0}, "on_each_pair's_order": {"agree": 3, "disagree": 0}, "mean_difference": 1.4, "mean_absolute_difference_as_percent_of_the_mean_size": 5.8, "mean_absolute_difference_in_changes_between_members_as_percent_of_their_mean_size": 15.2}, "LDA against r²SCAN+rVV10": {"on_each_member's_sign": {"agree": 3, "disagree": 0}, "on_each_pair's_order": {"agree": 3, "disagree": 0}, "mean_difference": 2.1, "mean_absolute_difference_as_percent_of_the_mean_size": 8.8, "mean_absolute_difference_in_changes_between_members_as_percent_of_their_mean_size": 78.3}, "HSE06 against r²SCAN+rVV10": {"on_each_member's_sign": {"agree": 3, "disagree": 0}, "on_each_pair's_order": {"agree": 3, "disagree": 0}, "mean_difference": -0.433, "mean_absolute_difference_as_percent_of_the_mean_size": 1.8, "mean_absolute_difference_in_changes_between_members_as_percent_of_their_mean_size": 15.2}}}, {"quantity": "the polar phase's e33, in C/m²", "methods_and_checks": ["DFT, for one domain at 0 K, from structures that the learned potential PET-MAD proposed. Each functional has its own relaxations. Signs are for an axis along the polarisation, as counted from the fluorite structure. This quantity wasn't checked against measurements in HfO2 or ZrO2."], "members": [{"member": "Hf0.5Zr0.5O2", "r²SCAN": -0.65, "PBEsol": -0.66, "LDA": -0.87, "HSE06": -0.57}, {"member": "HfO2", "PBEsol": -0.76, "LDA": -0.77, "HSE06": -0.75}, {"member": "ZrO2", "note": "Its own record lists a doubt. Of two searches for the stress-free polar phase, before any neutral vacancy was added, the less distorted cell was kept, which lay 16% of the way to another phase or variant. The other, at 28%, was 18 meV per formula unit lower in r²SCAN+rVV10.", "r²SCAN": -0.83, "PBEsol": -0.95, "LDA": -0.7, "HSE06": -0.72}]}, {"quantity": "the polar phase's d33 with its plane clamped, in pm/V", "methods_and_checks": ["DFT, for one domain at 0 K, from structures that the learned potential PET-MAD proposed. Each functional has its own relaxations. Signs are for an axis along the polarisation, as counted from the fluorite structure. This quantity wasn't checked against measurements in HfO2 or ZrO2."], "members": [{"member": "Hf0.5Zr0.5O2", "r²SCAN": -1.6, "PBEsol": -1.59, "LDA": -2.12, "HSE06": -1.35}, {"member": "HfO2", "r²SCAN": -1.99, "PBEsol": -1.9, "LDA": -1.71, "HSE06": -1.83}, {"member": "ZrO2", "note": "Its own record lists a doubt. Of two searches for the stress-free polar phase, before any neutral vacancy was added, the less distorted cell was kept, which lay 16% of the way to another phase or variant. The other, at 28%, was 18 meV per formula unit lower in r²SCAN+rVV10.", "r²SCAN": -2.19, "PBEsol": -2.59, "LDA": -1.74, "HSE06": -1.86}]}, {"quantity": "the tetragonal phase's mean static permittivity", "methods_and_checks": ["DFT, for one domain at 0 K, from structures that the learned potential PET-MAD proposed. Each functional has its own relaxations. Against measurements, the static permittivity of stress-free cells in r²SCAN+rVV10 had errors of −31 to +145% (8 values) in HfO2 and its alloys and −11 to +27% (6 values) in ZrO2 and its alloys."], "members": [{"member": "Hf0.5Zr0.5O2", "note": "In r²SCAN+rVV10 it's nearer to the cubic phase than to the tetragonal one. In every method the tetragonal cell has distorted with the cell's own period, and only 62% of the Hf and Zr that could have eight bonds keep them. That can halve its permittivity.", "r²SCAN+rVV10": 29.3, "r²SCAN": 31.5, "PBEsol": 31.6, "LDA": 28.0, "HSE06": 29.5}, {"member": "HfO2", "note": "In every method the tetragonal cell has distorted with the cell's own period, and only 52 to 57% of the Hf and Zr that could have eight bonds keep them. That can halve its permittivity.", "r²SCAN+rVV10": 29.3, "r²SCAN": 34.4, "PBEsol": 30.0, "LDA": 29.2, "HSE06": 33.3}, {"member": "ZrO2", "note": "In r²SCAN and HSE06 the tetragonal cell has distorted with the cell's own period, and only 67% of the Hf and Zr that could have eight bonds keep them. That can halve its permittivity. The other methods are in a less distorted form.", "r²SCAN+rVV10": 34.5, "r²SCAN": 35.2, "PBEsol": 36.3, "LDA": 33.2, "HSE06": 32.8}], "agreement": {"margin": 0.3, "all methods": {"on_each_member's_sign": {"agree": 3, "disagree": 0}, "on_each_pair's_order": {"disagree": 2}}, "r²SCAN against r²SCAN+rVV10": {"on_each_member's_sign": {"agree": 3, "disagree": 0}, "on_each_pair's_order": {"agree": 2, "disagree": 0}, "mean_difference": 2.67, "mean_absolute_difference_as_percent_of_the_mean_size": 8.6, "mean_absolute_difference_in_changes_between_members_as_percent_of_their_mean_size": 84.6}, "PBEsol against r²SCAN+rVV10": {"on_each_member's_sign": {"agree": 3, "disagree": 0}, "on_each_pair's_order": {"agree": 2, "disagree": 0}, "mean_difference": 1.6, "mean_absolute_difference_as_percent_of_the_mean_size": 5.2, "mean_absolute_difference_in_changes_between_members_as_percent_of_their_mean_size": 30.8}, "LDA against r²SCAN+rVV10": {"on_each_member's_sign": {"agree": 3, "disagree": 0}, "on_each_pair's_order": {"agree": 2, "disagree": 0}, "mean_difference": -0.9, "mean_absolute_difference_as_percent_of_the_mean_size": 2.9, "mean_absolute_difference_in_changes_between_members_as_percent_of_their_mean_size": 23.1}, "HSE06 against r²SCAN+rVV10": {"on_each_member's_sign": {"agree": 3, "disagree": 0}, "mean_difference": 0.833, "mean_absolute_difference_as_percent_of_the_mean_size": 6.3, "mean_absolute_difference_in_changes_between_members_as_percent_of_their_mean_size": 109.6}}}, {"quantity": "the monoclinic phase's mean static permittivity", "methods_and_checks": ["DFT, for one domain at 0 K, from structures that the learned potential PET-MAD proposed. Each functional has its own relaxations. Against measurements, the static permittivity of stress-free cells in r²SCAN+rVV10 had errors of −31 to +145% (8 values) in HfO2 and its alloys and −11 to +27% (6 values) in ZrO2 and its alloys."], "members": [{"member": "Hf0.5Zr0.5O2", "r²SCAN+rVV10": 18.2, "r²SCAN": 18.7, "PBEsol": 19.2, "LDA": 18.1, "HSE06": 18.0}, {"member": "HfO2", "r²SCAN+rVV10": 17.2, "r²SCAN": 17.6, "PBEsol": 18.1, "LDA": 17.3, "HSE06": 17.0}, {"member": "ZrO2", "r²SCAN+rVV10": 19.4, "r²SCAN": 19.9, "PBEsol": 20.4, "LDA": 19.1, "HSE06": 19.2}], "agreement": {"margin": 0.2, "all methods": {"on_each_member's_sign": {"agree": 3, "disagree": 0}, "on_each_pair's_order": {"agree": 3, "disagree": 0}}, "r²SCAN against r²SCAN+rVV10": {"on_each_member's_sign": {"agree": 3, "disagree": 0}, "on_each_pair's_order": {"agree": 3, "disagree": 0}, "mean_difference": 0.467, "mean_absolute_difference_as_percent_of_the_mean_size": 2.6, "mean_absolute_difference_in_changes_between_members_as_percent_of_their_mean_size": 4.5}, "PBEsol against r²SCAN+rVV10": {"on_each_member's_sign": {"agree": 3, "disagree": 0}, "on_each_pair's_order": {"agree": 3, "disagree": 0}, "mean_difference": 0.967, "mean_absolute_difference_as_percent_of_the_mean_size": 5.3, "mean_absolute_difference_in_changes_between_members_as_percent_of_their_mean_size": 4.5}, "LDA against r²SCAN+rVV10": {"on_each_member's_sign": {"agree": 3, "disagree": 0}, "on_each_pair's_order": {"agree": 3, "disagree": 0}, "mean_difference": -0.1, "mean_absolute_difference_as_percent_of_the_mean_size": 0.9, "mean_absolute_difference_in_changes_between_members_as_percent_of_their_mean_size": 18.2}, "HSE06 against r²SCAN+rVV10": {"on_each_member's_sign": {"agree": 3, "disagree": 0}, "on_each_pair's_order": {"agree": 3, "disagree": 0}, "mean_difference": -0.2, "mean_absolute_difference_as_percent_of_the_mean_size": 1.1, "mean_absolute_difference_in_changes_between_members_as_percent_of_their_mean_size": 0.0}}}]}